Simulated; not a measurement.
{"material": "amorphous SiO₂/largely crystalline HfO₂ with an oxide layer of 75% Tb and 25% Sc", "family": "dipole layers between amorphous silica and largely crystalline hafnia", "design": {"dopant": "Sc", "codopant": "Tb", "share": 75}, "added_cations_1e14_per_cm2": {"Sc": 1.81, "Tb": 5.44}, "method": "Learned potentials made this structure. NEP89 quenched the two films, and PET-MAD relaxed them, and then, with every mass set to 25 u, melted the middle of the stack at 5000 K, held it at 3200 K for 4.5 ps, cooled it to 1400 K in 9 ps and then to 100 K, and relaxed it. r²SCAN in our DFT code at 500 eV (PAW, Γ point, dipole correction) then relaxed it for up to 12 steps, towards 0.12 eV/Å. Atoms tagged 0 stayed where the potentials put them, and those tagged 2 moved as one body. The undoped stacks' and crystalline oxides' values were calculated beforehand in our DFT code, with the same PAW files. A threshold shift is the vacuum step of a blank, which is the same stack with a layer of HfO₂, less this stack's. The learned potential is poor for open 4f shells, so it melted Y in place of Tb, and only the DFT relaxation tells the two apart. There Tb is trivalent, with its 4f electrons held in the core, so their levels are left out of the gap.", "check_against_measurements": "This method missed its check: for six elements, differences between mean shifts were 0.32 V off, where 0.25 was allowed and predicting no change gives 0.44. That supports a large change's direction, and not its size. The other quantities are unchecked. Measured with Sc alone, in other stacks: −0.05 V for a whole film of its oxide, with fixed charge taken out (Adachi et al., ECS Transactions 11(4), 157, 2007). No measured shift was compared for Tb.", "limits": "There is no silicon channel, gate metal or fixed charge, and the layer was put at the interface by hand. The potentials have no explicit long-range electrostatics. PET-MAD's energies favour large dipoles more than r²SCAN's do, so it probably exaggerates differences between layers. The slab's free faces can set its gap. The melt's height is fixed by an assumed volume for each oxide, which the added thickness mostly repeats.", "note": "This is one small glass. Its step scatters from glass to glass by 0.6 to 1.2 V, depending on the layer, so only the mean of many is a prediction. A state's shares are as our DFT code divides it among the atoms, and another division would give other shares.", "caution": "Some of these results are doubtful; see the notes after them.", "zero_of_the_shifts": "The blank only adds HfO₂ to HfO₂, which should shift nothing, yet its vacuum step lies 0.26 ± 0.05 V from that of the stack with no layer, for an unknown cause. So the zero of these shifts is unsure by about that much, and those from the blank were mostly more negative than the measured ones. This layer's mean shift is negative from the blank and positive from the stack with no layer, so the calculation doesn't show which way it moves a threshold.", "threshold_shift_of_all_cells_V": {"mean": -0.254, "standard_error": 0.078, "cells": 127, "mean_from_the_stack_with_no_layer": 0.014}, "r2SCAN": {"vacuum_step_hafnia_less_silica_eV": -0.63, "slab_gap_eV": 4.454, "highest_filled_state_shares": {"Si": 0.0, "O": 0.95, "Hf": 0.04, "Tb": 0.01, "Sc": 0.0}, "lowest_empty_state_shares": {"Si": 0.07, "O": 0.58, "Hf": 0.15, "Tb": 0.15, "Sc": 0.05}, "threshold_shift_V": -0.763, "largest_force_left_eV_per_angstrom": 0.443, "dopants": {"Sc": {"effective_coordination_number": 4.73, "oxygen_bond_angstrom": 2.05, "share_of_its_oxygens_on_Si": 0.3, "share_of_its_oxygens_on_Hf": 0.6}, "Tb": {"effective_coordination_number": 4.83, "oxygen_bond_angstrom": 2.259, "share_of_its_oxygens_on_Si": 0.33, "share_of_its_oxygens_on_Hf": 0.58}}, "Si_O_Si_bridges": 44, "oxygens_on_one_Si": 8, "O_O_bonds": 0}, "structure_from_the_learned_potentials": {"cell_angstrom": [10.5, 10.5, 29.0], "elements": "Si O O O O O O O O O Si Si O Si O O O O O Si O O Si Si Si O O Si O O O O O Si Si Si Si O O O Si O Si O O Si O Si O O O O O O O Si Si O O Si O Si Si O O Si O O O O O Si Hf Hf O Hf Hf O O O Hf O Hf O O O O O O O O O O O Hf Hf O O O O O O O O O O O Hf O O O Hf O Hf Hf O Hf O O Hf O Hf Hf O O Hf O O Hf O O Hf Hf O Hf O O O Hf O Hf O O Hf O O Tb Sc O O O Tb Tb Tb O O O Sc O O Tb O O Tb", "tags": "01001000000011111010000110011010001111010101011010101011001001100001111011121212221222222221112211222112122112121211121212221112211121211112122111111111111111111111", "positions_angstrom": [[1.001, 0.464, 6.256], [0.598, 9.004, 9.84], [0.733, 9.462, 5.629], [10.414, 1.648, 5.914], [2.519, 7.734, 10.955], [9.079, 9.995, 8.593], [3.467, 5.588, 7.468], [7.79, 6.24, 5.268], [2.524, 7.428, 5.643], [0.857, 7.606, 7.581], [3.625, 1.691, 6.719], [9.263, 5.832, 5.85], [9.157, 10.186, 13.071], [3.541, 9.025, 11.027], [6.444, 1.311, 12.459], [9.228, 2.306, 11.986], [6.773, 6.8, 12.034], [1.061, 4.887, 7.817], [0.83, 1.018, 12.914], [0.24, 6.236, 8.21], [2.949, 3.075, 7.206], [9.174, 3.035, 7.947], [0.988, 7.881, 5.978], [9.413, 3.866, 11.423], [2.074, 3.88, 11.098], [4.939, 6.402, 5.32], [7.831, 2.153, 5.89], [1.621, 0.99, 11.516], [0.334, 6.507, 9.842], [4.55, 7.909, 7.4], [4.934, 1.555, 10.319], [6.599, 3.22, 7.947], [0.977, 0.293, 7.862], [2.572, 4.368, 8.08], [9.735, 1.267, 13.135], [0.11, 10.342, 9.143], [9.81, 8.721, 13.502], [7.317, 9.021, 10.464], [10.41, 6.859, 5.258], [4.887, 8.498, 11.863], [3.802, 6.824, 6.435], [7.407, 2.298, 10.078], [9.294, 2.764, 6.324], [8.609, 4.386, 10.026], [5.089, 1.95, 6.052], [6.267, 7.924, 11.046], [2.818, 4.231, 9.655], [7.906, 3.385, 8.924], [2.474, 2.329, 11.355], [3.947, 0.714, 7.953], [0.056, 9.488, 20.051], [9.305, 6.053, 7.475], [0.513, 0.916, 10.294], [6.349, 5.993, 7.43], [2.725, 4.865, 12.16], [6.179, 2.254, 11.167], [7.565, 9.588, 8.924], [6.233, 4.165, 5.493], [0.118, 7.994, 12.228], [6.339, 5.727, 5.823], [6.504, 0.295, 8.698], [4.943, 0.443, 9.174], [0.855, 7.749, 10.782], [2.498, 0.951, 5.808], [7.126, 8.416, 7.904], [6.422, 2.822, 6.36], [9.533, 4.225, 5.598], [0.475, 3.963, 10.977], [5.656, 7.097, 9.736], [5.766, 3.754, 11.601], [4.295, 9.534, 9.694], [5.906, 7.376, 8.135], [1.795, 2.801, 19.593], [8.854, 2.883, 19.591], [0.128, 6.972, 19.731], [8.83, 7.082, 23.313], [5.325, 8.149, 19.58], [1.826, 8.336, 21.729], [1.648, 1.421, 17.998], [1.83, 0.362, 21.924], [3.579, 9.749, 22.213], [5.329, 8.337, 21.731], [7.085, 5.529, 18.39], [0.082, 5.932, 23.737], [3.579, 3.126, 23.684], [8.829, 5.61, 21.927], [0.079, 8.372, 23.686], [5.328, 3.086, 21.728], [7.075, 3.124, 23.683], [7.079, 8.375, 23.688], [3.58, 0.686, 23.737], [0.003, 4.237, 20.021], [5.364, 1.61, 17.854], [7.165, 9.497, 19.994], [3.58, 4.497, 22.213], [0.079, 9.747, 22.215], [8.9, 9.3, 17.868], [5.473, 9.453, 18.023], [0.08, 3.124, 23.682], [7.078, 0.685, 23.742], [1.83, 3.087, 21.728], [3.542, 9.464, 19.979], [3.594, 4.21, 20.073], [3.58, 5.935, 23.74], [3.571, 1.736, 19.737], [8.828, 8.337, 21.731], [5.331, 0.361, 21.923], [0.071, 0.258, 18.454], [5.399, 4.18, 18.158], [5.328, 5.611, 21.924], [5.33, 5.745, 14.06], [7.079, 9.747, 22.217], [8.608, 7.77, 14.112], [1.831, 7.082, 23.311], [5.33, 2.777, 19.625], [0.04, 1.675, 19.928], [7.034, 0.29, 18.13], [8.828, 0.36, 21.928], [7.07, 3.7, 15.468], [5.33, 1.832, 23.311], [7.017, 6.954, 19.845], [8.829, 1.833, 23.313], [5.329, 7.082, 23.313], [7.078, 5.936, 23.737], [8.815, 4.147, 17.932], [3.557, 5.426, 18.432], [9.472, 1.867, 14.599], [0.08, 0.685, 23.738], [1.83, 1.834, 23.311], [5.291, 6.697, 17.984], [8.759, 6.693, 18.143], [1.882, 8.085, 19.607], [7.078, 4.498, 22.212], [1.615, 9.299, 17.881], [0.08, 4.498, 22.212], [7.105, 1.699, 19.683], [7.158, 4.26, 20.04], [3.611, 6.952, 19.855], [8.795, 8.125, 19.627], [1.832, 5.612, 21.921], [0.116, 5.55, 18.251], [3.575, 8.376, 23.683], [8.828, 3.086, 21.729], [5.048, 6.665, 15.799], [3.809, 8.137, 15.559], [1.792, 4.228, 18.155], [1.722, 7.888, 16.081], [8.428, 2.429, 16.085], [3.852, 5.175, 16.354], [7.234, 0.712, 16.109], [7.141, 6.612, 16.075], [4.72, 5.5, 11.96], [3.572, 0.259, 18.118], [5.082, 3.195, 16.057], [10.476, 6.45, 16.35], [2.673, 10.24, 11.628], [8.967, 1.464, 17.936], [8.912, 7.684, 16.234], [1.974, 6.721, 17.997], [0.22, 8.851, 14.859], [6.03, 0.349, 14.244], [4.533, 1.434, 15.061], [9.023, 4.811, 12.639], [7.593, 5.725, 13.835]]}, "structure_after_r2SCAN": {"cell_angstrom": [10.5, 10.5, 29.0], "elements": "Si O O O O O O O O O Si Si O Si O O O O O Si O O Si Si Si O O Si O O O O O Si Si Si Si O O O Si O Si O O Si O Si O O O O O O O Si Si O O Si O Si Si O O Si O O O O O Si Hf Hf O Hf Hf O O O Hf O Hf O O O O O O O O O O O Hf Hf O O O O O O O O O O O Hf O O O Hf O Hf Hf O Hf O O Hf O Hf Hf O O Hf O O Hf O O Hf Hf O Hf O O O Hf O Hf O O Hf O O Tb Sc O O O Tb Tb Tb O O O Sc O O Tb O O Tb", "tags": "01001000000011111010000110011010001111010101011010101011001001100001111011121212221222222221112211222112122112121211121212221112211121211112122111111111111111111111", "positions_angstrom": [[1.001, 0.464, 6.256], [0.71, 8.999, 9.758], [0.733, 9.462, 5.629], [10.414, 1.648, 5.914], [2.601, 7.711, 10.919], [9.079, 9.995, 8.593], [3.467, 5.588, 7.468], [7.79, 6.24, 5.268], [2.524, 7.428, 5.643], [0.857, 7.606, 7.581], [3.625, 1.691, 6.719], [9.263, 5.832, 5.85], [9.193, 10.306, 12.478], [3.582, 9.039, 11.036], [6.209, 1.278, 12.403], [9.253, 2.449, 11.849], [6.738, 6.683, 11.8], [1.061, 4.887, 7.817], [0.857, 1.129, 12.849], [0.24, 6.236, 8.21], [2.949, 3.075, 7.206], [9.174, 3.035, 7.947], [0.988, 7.881, 5.978], [9.484, 3.99, 11.327], [2.105, 3.834, 11.064], [4.939, 6.402, 5.32], [7.831, 2.153, 5.89], [1.635, 0.975, 11.465], [0.362, 6.503, 9.825], [4.55, 7.909, 7.4], [4.91, 1.683, 10.196], [6.599, 3.22, 7.947], [0.977, 0.293, 7.862], [2.572, 4.368, 8.08], [9.731, 1.315, 12.9], [0.114, 10.322, 9.124], [9.652, 8.873, 13.101], [7.336, 9.014, 10.45], [10.41, 6.859, 5.258], [4.945, 8.555, 11.863], [3.802, 6.824, 6.435], [7.408, 2.306, 10.078], [9.294, 2.764, 6.324], [8.592, 4.448, 9.968], [5.089, 1.95, 6.052], [6.268, 7.944, 11.01], [2.9, 4.33, 9.668], [7.906, 3.385, 8.924], [2.509, 2.27, 11.175], [3.947, 0.714, 7.953], [-0.152, 9.942, 19.278], [9.305, 6.053, 7.475], [0.494, 0.88, 10.286], [6.349, 5.993, 7.43], [2.776, 4.657, 12.253], [6.146, 2.27, 11.136], [7.565, 9.588, 8.924], [6.233, 4.165, 5.493], [0.174, 8.013, 12.105], [6.339, 5.727, 5.823], [6.504, 0.295, 8.698], [4.951, 0.482, 9.16], [0.932, 7.749, 10.701], [2.498, 0.951, 5.808], [7.126, 8.416, 7.904], [6.422, 2.822, 6.36], [9.533, 4.225, 5.598], [0.535, 3.984, 10.806], [5.56, 7.158, 9.708], [5.797, 3.793, 11.557], [4.307, 9.584, 9.714], [5.906, 7.376, 8.135], [1.526, 3.191, 18.817], [8.552, 3.26, 18.847], [-0.119, 7.412, 19.065], [8.573, 7.527, 22.55], [5.027, 8.587, 18.845], [1.569, 8.782, 20.966], [1.341, 1.86, 17.196], [1.572, 0.807, 21.161], [3.322, 10.194, 21.45], [5.072, 8.782, 20.968], [6.828, 5.929, 17.595], [-0.175, 6.378, 22.974], [3.322, 3.571, 22.921], [8.572, 6.055, 21.164], [-0.178, 8.817, 22.923], [5.07, 3.531, 20.965], [6.818, 3.57, 22.92], [6.821, 8.82, 22.926], [3.323, 1.13, 22.974], [-0.27, 4.644, 19.265], [5.275, 2.033, 17.191], [6.886, 9.903, 19.27], [3.322, 4.942, 21.45], [-0.178, 10.192, 21.452], [8.697, 9.614, 17.17], [5.16, 9.854, 17.269], [-0.177, 3.569, 22.919], [6.821, 1.13, 22.979], [1.572, 3.532, 20.965], [3.284, 9.916, 19.235], [3.391, 4.656, 19.328], [3.323, 6.38, 22.977], [3.316, 2.204, 18.864], [8.571, 8.782, 20.968], [5.074, 0.806, 21.16], [-0.188, 0.646, 17.64], [5.032, 4.621, 17.214], [5.071, 6.056, 21.161], [5.099, 5.796, 13.673], [6.822, 10.192, 21.454], [8.398, 7.973, 13.593], [1.574, 7.527, 22.548], [5.087, 3.247, 18.838], [-0.235, 2.086, 19.117], [6.736, 0.647, 17.562], [8.571, 0.806, 21.165], [6.723, 3.834, 14.737], [5.073, 2.277, 22.548], [6.75, 7.39, 19.037], [8.572, 2.278, 22.55], [5.071, 7.527, 22.55], [6.82, 6.381, 22.974], [8.445, 4.487, 17.193], [3.286, 5.898, 17.732], [9.394, 1.763, 14.386], [-0.177, 1.13, 22.975], [1.573, 2.279, 22.548], [4.986, 7.149, 17.244], [8.566, 7.011, 17.479], [1.636, 8.597, 18.874], [6.82, 4.943, 21.45], [1.415, 9.698, 17.071], [-0.177, 4.943, 21.449], [6.844, 2.117, 19.1], [6.801, 4.684, 19.258], [3.35, 7.39, 19.15], [8.564, 8.485, 18.908], [1.575, 6.057, 21.158], [-0.1, 5.953, 17.605], [3.318, 8.821, 22.92], [8.571, 3.531, 20.966], [4.851, 7.153, 15.142], [3.876, 8.806, 14.745], [1.576, 4.643, 17.421], [1.626, 8.082, 15.387], [7.952, 2.455, 15.406], [3.294, 6.018, 15.594], [6.866, 0.748, 15.457], [6.912, 6.852, 15.525], [4.629, 5.524, 11.511], [3.324, 0.801, 17.151], [4.606, 3.814, 15.083], [10.295, 6.739, 15.673], [2.682, 10.218, 11.667], [8.59, 1.77, 17.261], [8.77, 8.039, 15.654], [1.669, 7.154, 17.375], [-0.073, 9.14, 14.504], [5.237, 0.313, 14.072], [3.937, 1.728, 14.927], [9.215, 4.975, 12.537], [7.494, 5.696, 13.575]]}, "notes_on_the_results": {"known_limit": "Where our DFT code holds a lanthanide's 4f shell in the core, it uses pslibrary's PAW files with an added f projector. That projector was set by agreement with VASP, so a repeat in VASP isn't wholly independent. "}, "run_times": ["melt and quench of 2 cells with the learned potential PET-MAD, 64 runs (164 atoms): 1,965 to 4,419 s each on 4 vCPUs (AMD EPYC, Intel Xeon).", "r²SCAN relaxation in our DFT code, 128 runs (164 atoms): 109 to 863 s each on 16 vCPUs (AMD EPYC, Intel Xeon).", "HSE06 single point in our DFT code, 4 runs (164 atoms): 542 to 845 s each on 16 vCPUs (AMD EPYC, Intel Xeon)."]}